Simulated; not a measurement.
{"formula": "Cu2InSe3", "space_group": "Cc", "property": "Bader charges", "method": {"name": "r²SCAN, with Bader's analysis of the density", "program": "our DFT code", "known_error": "In our tests on over 100 crystals, our DFT code's and VASP's mean charges of an element differed by 0.01 e in the median, and by about 0.3 e at most, in perchlorates, where our DFT code's match a calculation with all the electrons."}, "notes": ["Sites are numbered by element in the order of the structure's list, and are given only where an element's atoms differ by 0.05 e or more.", "A Bader charge is not an oxidation state: in a salt it's usually smaller, and in an alloy it also counts how the atoms share the space.", "Our own script averages the atoms' charges, and gives any maximum of the density on a bond between two like atoms of a non-metal or metalloid to those atoms.", "Electrons between the atoms, as in an electride, count as an atom's unless the density has a maximum there."], "values": {"mean_charges_e": {"Cu": 0.47, "In": 1.1, "Se": -0.68}, "charges_of_unlike_sites_e": {"Se1": -0.73, "Se2": -0.66, "Se3": -0.65}, "mean_basin_volumes_Å3": {"Cu": 14.9, "In": 20.9, "Se": 29.0}}, "structure": {"cell": {"a": 6.992, "b": 12.064, "c": 6.933, "beta": 109.48}, "sites": [["Cu", "4a", 0, 0.0812, 0], ["Cu", "4a", 0.0129, 0.2464, 0.5017], ["In", "4a", 0.016, 0.409, 0.0129], ["Se", "4a", 0.3686, 0.0933, 0.1116], ["Se", "4a", 0.3738, 0.2653, 0.6375], ["Se", "4a", 0.4092, 0.4164, 0.1375]], "relaxed_in": "r²SCAN", "starting_structure": "a calculated one from the Open Quantum Materials Database"}, "ground_state": {"method": "r²SCAN", "program": "our DFT code", "energy_above_hull_meV_per_atom": 0, "magnetic_order": "none"}, "run_times": {"this_property": ["Our DFT code, r²SCAN single point with Bader charges (12 atoms, 288 k-points): 34 s on 16 vCPUs (AMD EPYC)."]}}